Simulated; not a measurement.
{"formula": "Tl2PaPu2S6", "space_group": "C2/m", "property": "band gap", "method": {"name": "HSE06, without phonons or spin–orbit coupling", "program": "dft", "known_error": "We have no test on such magnets, and in our tests on four magnetic dioxides of actinides HSE06 missed the measured gap by 0.3 eV on average."}, "notes": ["Whether the gap is direct is judged in the zone of the magnetic cell, which is twice as large as the crystal's primitive cell and folds its bands.", "Spin–orbit coupling, which is left out, splits a partly filled f shell, and may change this gap markedly.", "The remaining notes are on the crystal's structure and ground state.", "Few compounds of Pa have been made, so a missing competing phase is likelier than usual.", "A partly filled 5f shell has several states in r²SCAN, and a calculation can end in one that is up to 0.1 eV per atom above the lowest, with another gap and another ranking of the magnetic orders.", "The ground state's moments on protactinium and plutonium are the spins alone, without the orbital moments that spin–orbit coupling brings. The real moments on protactinium and plutonium, and their order, may be quite different, or they may vanish.", "r²SCAN puts the filled 5f levels of protactinium and plutonium too high and the empty ones too low, so the real gap may be much wider than r²SCAN's.", "r²SCAN+rVV10 can choose the wrong magnetic order, or give one to a crystal that really has none."], "structure": {"cell": {"a": 7.098, "b": 12.252, "c": 7.741, "beta": 107.93}, "sites": [["Tl", "4g", 0, 0.1687, 0], ["Pa", "2c", 0, 0, 0.5], ["Pu", "4h", 0, 0.3341, 0.5], ["S", "4i", 0.2555, 0, 0.2996], ["S", "8j", 0.2284, 0.1637, 0.6978]], "relaxed_in": "r²SCAN+rVV10", "starting_structure": "a calculated one from the Alexandria database"}, "values": {"band_gap_eV": 2.06, "gap_type": "direct", "least_direct_gap_eV": 2.06, "band_gap_with_spin_orbit_eV": null}, "ground_state": {"method": "r²SCAN+rVV10", "program": "dft", "energy_above_hull_meV_per_atom": 63, "band_gap_eV": 0.17, "band_gap_with_spin_orbit_eV": 0.14, "magnetic_order": "antiferromagnetic"}, "notes_on_the_results": {"notes": ["HSE06 with spin–orbit coupling isn't set up here for magnets. The change that the coupling makes in r²SCAN+rVV10 would leave a gap of 2.03 eV, but what it does to this partly filled shell there needn't hold in HSE06."]}, "run_times": {"this_property": ["HSE06 single point with band energies (22 atoms, 18 k-points, bands at 6 k-points, spin-polarised): 2.4 h on 32 vCPUs (Intel Xeon).", "PBEsol+U single point, 2 runs (22 atoms, 4 k-points, spin-polarised): 51 s to 8.2 min each on 4 vCPUs (Intel Xeon).", "PBEsol+U search for the lowest filling of the orbitals (22 atoms, 4 k-points, spin-polarised, light settings): 8.9 min on 4 vCPUs (Intel Xeon).", "HSE06 single point with band energies, with its SCF unconverged, 2 runs (22 atoms, 18 k-points, bands at 6 k-points, spin-polarised): 7.3 to 13 min each on 32 vCPUs (Intel Xeon).", "Together these used 89 vCPU-hours."]}}